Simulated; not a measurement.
{"series": "The resistance of grain boundaries in Ag (fcc): the misorientation of the (310) twin, on other planes through [001]", "what_changes": "the plane's inclination to (310). A member keeps its usual name, which may be another description of the same boundary.", "about": "These values are gathered from the members' own records, and the series may have further members that aren't given here. A pair of members is compared in the methods that have both. The methods disagree on it if two put it in opposite orders, each by more than any stated margin, and it's otherwise too close to tell if one is within that margin. Signs are counted likewise. A percentage is null where the mean size is within the margin. Agreement between methods doesn't show that they're right.", "quantities": [{"quantity": "the specific resistance at 300 K, in fΩ m²", "methods_and_checks": ["Landauer transmission from plane-wave DFT, in r²SCAN, PBEsol and LAK (the meta-GGA of Lebeda, Aschebrock and Kümmel), across one flat, ordered boundary that r²SCAN relaxed from potentials' proposals. The resistance leaves out the perfect crystals' ballistic one. This method missed its lab check. As a share of what measured polycrystals show for each boundary crossed, which is itself uncertain by up to twofold, the median resistance of clean coincidence boundaries was about 90% in Al, 20% in Cu and 20% in Ni. Against less certain measurements it was about 50% in Au and 80% in Mo. Aluminium's coherent twin resisted 9 times as much as in its one measurement, in each of two programs. Earlier studies by this method missed too, as real boundaries in bulk metals resisted more than the calculated ones."], "members": [{"member": "Σ5 (310)[001] symmetric tilt boundary, at 0.0°", "r²SCAN": 0.148, "PBEsol": 0.159, "LAK": 0.142}, {"member": "Σ5 (430)/(100)[001] asymmetric tilt boundary, at 18.4°", "r²SCAN": 0.209, "PBEsol": 0.225, "LAK": 0.199}, {"member": "Σ5 (210)[001] symmetric tilt boundary, at 45.0°", "r²SCAN": 0.189, "PBEsol": 0.208, "LAK": 0.18}], "agreement": {"margin": 0.02, "all methods": {"on_each_member's_sign": {"agree": 3, "disagree": 0}, "on_each_pair's_order": {"agree": 2, "disagree": 0, "too_close_to_tell": 1}}, "PBEsol against r²SCAN": {"on_each_member's_sign": {"agree": 3, "disagree": 0}, "on_each_pair's_order": {"agree": 2, "disagree": 0, "too_close_to_tell": 1}, "mean_difference": 0.0153, "mean_absolute_difference_as_percent_of_the_mean_size": 8.4, "mean_absolute_difference_in_changes_between_members_as_percent_of_their_mean_size": 13.1}, "LAK against r²SCAN": {"on_each_member's_sign": {"agree": 3, "disagree": 0}, "on_each_pair's_order": {"agree": 2, "disagree": 0, "too_close_to_tell": 1}, "mean_difference": -0.00833, "mean_absolute_difference_as_percent_of_the_mean_size": 4.6, "mean_absolute_difference_in_changes_between_members_as_percent_of_their_mean_size": 6.6}}}]}